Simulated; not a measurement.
{"material": "amorphous Hf₈₂Nb₁₈ oxide", "family": "amorphous high-κ oxides", "design": {"base": "Hf", "second": "Nb", "second_percent": 18, "third": null, "third_percent": 0, "fourth": null, "fourth_percent": 0, "nitrogen": 0}, "nominal_atomic_percent": {"Hf": 26.54, "Nb": 5.83, "O": 67.64}, "method": "One cell of this glass, which learned potentials quenched from the melt and DFT then relaxed. One cell's values scatter about the glass's. Springs kept the hot anions from pairing. So fast a quench leaves more disorder than a real glass has, and the composition may really crystallise or unmix. VASP then calculated the cells in r²SCAN+rVV10 at one k-point, without spin. A cell counts as relaxed if no force is over 0.15 eV/Å. A learned potential proposes how the ions follow a strain or a field, and directions in which it slides are pinned. That can leave one cell's modulus a fifth too high. The moduli are Voigt's averages, an upper bound. Neighbours are counted within 1.32 times the cation's usual distance to its three nearest anions, and their means are over the cations. The mean bond length averages each kind of bond's median. The formation energy is from the elements' crystals and molecules, whose runs had their own cutoff and k-meshes, with no correction. The electrons' responses are plain r²SCAN's. The spectrum is of independent electrons on a finer mesh, with the empty bands raised by HSE06's shift. Tauc's line is fitted where α is 30,000 to 200,000 per cm, and no gap is given where it ends well below the cells' lowest transitions. The index is at 633 nm, from ε∞ in a finite field, with that spectrum's dispersion.", "check_against_measurements": {"summary": "Against measurements on dense films and bulk glasses of oxides and oxynitrides, this method's mean error, and its root-mean-square error in a change, were: density 1% low and 5% (45 cases); Young's modulus 18% low and 21% (29 cases); index 1% high and 3% (34 cases); dielectric constant κ 3% low and 37% (76 cases); Tauc gap 13% low and 23% (31 cases, and 1 with no value). Over amorphous materials of all sorts, they were 1% high and 2% for 50 bond lengths, and 1% high and 13% for 53 coordination numbers. No formation energy or thermal conductivity was compared.", "properties": {"density": {"bar": "met", "least_change_taken_as_resolved": "12%"}, "Young's modulus": {"bar": "missed, with an error in a change of 21% (23% among films), against a bar of 11% and 64% for predicting no change", "least_change_taken_as_resolved": "26%"}, "refractive index": {"bar": "missed, with an error in a change of 4.1% among films, against a bar of 3.5% and 19% for predicting no change", "least_change_taken_as_resolved": "7%"}, "dielectric constant κ": {"bar": "missed, with an error in a change of 37% (45% among films), against a bar of 15% and 90% for predicting no change", "least_change_taken_as_resolved": "57%"}, "Tauc gap": {"bar": "missed, with an error in a change of 23%, against a bar of 9% and 39% for predicting no change", "least_change_taken_as_resolved": "26%"}, "mean bond length": {"bar": "missed, with an error in a change of 2.7% among films, against a bar of 2% and 22% for predicting no change", "least_change_taken_as_resolved": "4%"}, "mean coordination number": {"bar": "missed, with an error in a change of 13% (15% among films), against a bar of 10% and 69% for predicting no change", "least_change_taken_as_resolved": "17%"}}}, "atoms_in_the_cell": {"Hf": 27, "Nb": 6, "O": 69}, "density_g_per_cm3": 7.914, "youngs_modulus_gpa": 118.869, "mean_coordination": 6.03, "mean_bond_length_angstrom": 2.072, "formation_energy_ev_per_atom": -3.529, "static_dielectric_constant": 16.482, "refractive_index": 2.057, "tauc_gap_ev": 4.337, "bulk_modulus_gpa": 106.62, "shear_modulus_gpa": 45.226, "electronic_dielectric_constant": 4.091, "hse06_gap_between_levels_at_gamma_ev": 4.421, "failures": [], "structure_from_the_learned_potential": {"cubic_cell_side_angstrom": 11.103, "positions_angstrom": {"Hf": [[9.075, 8.908, 4.724], [4.678, 2.52, 9.962], [10.687, 3.182, 6.348], [1.665, 4.183, 8.555], [1.081, 9.454, 10.615], [7.243, 10.34, 7.283], [5.554, 8.087, 5.203], [1.563, 0.076, 7.411], [7.272, 1.645, 0.38], [6.833, 9.784, 2.439], [8.201, 6.273, 6.998], [4.422, 0.064, 5.082], [10.847, 6.415, 10.098], [7.17, 2.668, 6.682], [1.82, 8.572, 4.533], [3.082, 6.164, 10.45], [10.874, 10.686, 2.887], [8.458, 6.304, 1.62], [1.408, 1.936, 4.031], [3.486, 5.886, 6.453], [5.58, 4.689, 1.055], [8.928, 2.808, 3.601], [5.864, 4.972, 4.339], [4.227, 2.101, 2.636], [7.922, 4.97, 9.73], [4.382, 10.48, 10.265], [3.932, 2.631, 6.751]], "Nb": [[9.426, 0.62, 9.183], [8.526, 9.17, 10.857], [0.349, 7.769, 7.289], [4.004, 8.361, 1.6], [5.754, 7.843, 8.692], [10.511, 5.607, 4.132]], "O": [[10.943, 3.556, 8.24], [5.36, 9.706, 0.843], [1.538, 11.013, 3.987], [4.723, 7.455, 7.059], [7.194, 8.217, 10.025], [6.767, 3.49, 10.526], [2.204, 10.34, 9.138], [2.985, 9.497, 0.364], [0.012, 8.476, 8.964], [3.635, 9.277, 5.071], [8.002, 4.243, 7.668], [7.222, 8.644, 4.138], [5.671, 1.535, 5.92], [5.183, 8.567, 3.053], [9.852, 7.819, 0.201], [6.908, 6.356, 5.419], [3.393, 0.574, 6.83], [7.24, 3.534, 4.713], [9.091, 2.267, 5.672], [9.841, 7.614, 6.308], [8.809, 10.245, 6.106], [6.972, 5.91, 0.167], [8.297, 10.114, 9.051], [1.93, 7.228, 6.173], [8.98, 1.926, 10.417], [10.998, 9.049, 4.07], [8.864, 10.281, 3.17], [0.661, 6.122, 8.134], [4.12, 4.391, 10.754], [1.011, 9.5, 6.515], [6.856, 5.485, 2.586], [9.247, 6.338, 8.788], [7.978, 1.157, 7.833], [0.254, 3.722, 4.441], [7.743, 8.264, 1.478], [5.378, 2.518, 1.025], [1.323, 5.001, 10.39], [4.354, 6.469, 4.661], [10.571, 1.558, 3.23], [4.701, 4.065, 2.895], [7.796, 2.05, 2.26], [5.493, 2.758, 8.097], [4.882, 4.327, 6.052], [0.922, 6.562, 3.977], [2.308, 4.169, 6.553], [4.218, 6.496, 1.124], [6.64, 6.108, 8.542], [2.348, 2.183, 2.289], [9.787, 5.147, 5.855], [10.183, 10.427, 10.421], [3.249, 5.653, 8.508], [9.496, 4.578, 2.743], [10.989, 0.82, 8.274], [7.246, 8.229, 7.16], [2.975, 2.66, 8.625], [9.317, 6.97, 3.471], [4.317, 7.753, 9.89], [3.536, 1.069, 10.665], [0.986, 1.722, 6.104], [3.47, 2.031, 4.644], [7.811, 10.724, 0.735], [9.456, 5.26, 0.035], [5.963, 0.828, 10.178], [5.185, 0.335, 3.178], [1.484, 7.454, 10.807], [2.538, 8.335, 2.693], [5.895, 10.063, 5.801], [5.512, 9.796, 8.576], [0.567, 10.181, 1.26]]}}, "structure_relaxed_by_dft": {"cubic_cell_side_angstrom": 11.079, "positions_angstrom": {"Hf": [[9.057, 8.889, 4.707], [4.674, 2.516, 9.933], [10.65, 3.18, 6.347], [1.664, 4.157, 8.553], [1.08, 9.436, 10.597], [7.212, 10.331, 7.274], [5.524, 8.074, 5.179], [1.556, 0.071, 7.382], [7.249, 1.642, 0.376], [6.812, 9.789, 2.446], [8.176, 6.268, 6.989], [4.405, 0.052, 5.059], [10.838, 6.386, 10.079], [7.147, 2.672, 6.654], [1.813, 8.519, 4.509], [3.078, 6.137, 10.44], [10.851, 10.675, 2.891], [8.444, 6.31, 1.601], [1.405, 1.96, 4.017], [3.483, 5.867, 6.446], [5.575, 4.687, 1.054], [8.912, 2.804, 3.596], [5.852, 4.974, 4.323], [4.219, 2.097, 2.617], [7.924, 4.945, 9.705], [4.358, 10.458, 10.237], [3.919, 2.614, 6.73]], "Nb": [[9.4, 0.641, 9.155], [8.51, 9.158, 10.839], [0.344, 7.742, 7.273], [4.006, 8.337, 1.574], [5.748, 7.819, 8.685], [10.478, 5.603, 4.132]], "O": [[10.906, 3.543, 8.246], [5.347, 9.691, 0.838], [1.54, 11.017, 3.972], [4.72, 7.429, 7.042], [7.178, 8.192, 10.008], [6.743, 3.483, 10.49], [2.207, 10.32, 9.11], [2.971, 9.497, 0.37], [0.022, 8.448, 8.95], [3.62, 9.24, 5.046], [7.992, 4.226, 7.657], [7.198, 8.642, 4.136], [5.677, 1.5, 5.908], [5.168, 8.558, 3.038], [9.82, 7.786, 0.213], [6.893, 6.358, 5.407], [3.384, 0.563, 6.795], [7.228, 3.539, 4.706], [9.072, 2.244, 5.653], [9.811, 7.587, 6.275], [8.779, 10.222, 6.099], [6.973, 5.897, 0.16], [8.268, 10.109, 9.044], [1.926, 7.199, 6.172], [8.961, 1.943, 10.395], [10.982, 9.037, 4.07], [8.844, 10.273, 3.165], [0.66, 6.09, 8.125], [4.124, 4.376, 10.716], [1.01, 9.467, 6.495], [6.837, 5.495, 2.579], [9.236, 6.329, 8.766], [7.962, 1.164, 7.813], [0.237, 3.723, 4.433], [7.724, 8.262, 1.48], [5.369, 2.508, 1.009], [1.328, 4.972, 10.383], [4.329, 6.446, 4.643], [10.554, 1.573, 3.215], [4.708, 4.045, 2.887], [7.765, 2.041, 2.267], [5.484, 2.751, 8.064], [4.878, 4.307, 6.033], [0.926, 6.542, 3.968], [2.297, 4.154, 6.549], [4.217, 6.449, 1.134], [6.625, 6.081, 8.522], [2.339, 2.217, 2.276], [9.746, 5.124, 5.853], [10.164, 10.401, 10.384], [3.235, 5.647, 8.497], [9.465, 4.577, 2.74], [10.96, 0.822, 8.232], [7.24, 8.219, 7.191], [2.97, 2.631, 8.598], [9.299, 6.968, 3.46], [4.31, 7.743, 9.905], [3.52, 1.076, 10.66], [1.002, 1.733, 6.09], [3.479, 2.022, 4.625], [7.788, 10.711, 0.741], [9.454, 5.234, 0.033], [5.95, 0.823, 10.142], [5.191, 0.327, 3.157], [1.485, 7.436, 10.783], [2.543, 8.317, 2.671], [5.862, 10.024, 5.799], [5.489, 9.771, 8.556], [0.552, 10.129, 1.27]]}}, "run_times": ["melt and quench on the learned potential PET-MAD-S 1.6 (with VASP's single points, to correct its pressure), 6 runs (102 atoms): 7,033 to 10,134 s each on 4 vCPUs (AMD EPYC).", "r²SCAN+rVV10 relaxation in VASP, 6 runs (102 atoms): 496 to 2,110 s each on 16 vCPUs (AMD EPYC).", "r²SCAN response to a field in VASP, 4 runs (102 atoms): 2,289 to 3,598 s each on 16 vCPUs (AMD EPYC, Intel Xeon).", "r²SCAN+rVV10 force constants in VASP, 4 runs (102 atoms): 687 to 1,152 s each on 16 vCPUs (AMD EPYC).", "r²SCAN+rVV10 elastic constants in VASP, 6 runs (102 atoms): 1,010 to 1,857 s each on 16 vCPUs (AMD EPYC, Intel Xeon).", "HSE06 levels in VASP, 4 runs (102 atoms): 216 to 441 s each on 16 vCPUs (AMD EPYC, Intel Xeon).", "r²SCAN optical spectrum in VASP, 4 runs (102 atoms): 672 to 1,173 s each on 16 vCPUs (AMD EPYC)."]}